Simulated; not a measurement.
{"formula": "Li4CeY3Se8", "space_group": "R-3m", "property": "effective masses", "method": {"name": "r²SCAN without spin–orbit coupling or phonons, as the bare bands' conductivity masses, averaged over each edge's carriers at 300 K", "program": "The DFT code and BoltzTraP2 26.3.1"}, "notes": ["A carrier's mass is the harmonic mean over directions.", "The distance to the next band is the least at one k-point, among the states within 0.1 eV of the edge.", "The masses are averaged over magnetic domains.", "The moments are held in their order, which a real crystal may have lost at 300 K. Another order, even of nearly the same energy, can halve or double a heavy mass.", "Values are capped at 50 mₑ. A heavier mass is only rough, and the interpolation's noise can make it far too light.", "The calculated cell is nearly 8 copies of a smaller one. That folds the bands, so the next band can be the same one, brought from another wavevector.", "The remaining notes are on the crystal's structure and ground state.", "r²SCAN leaves the 4f electron of trivalent Ce at the Fermi level, which can make an insulator a metal. A partly filled 4f shell has several states in r²SCAN, and a calculation can end in one that is up to 0.1 eV per atom above the lowest.", "Beside the open 4f shell of trivalent Ce, Eu or Yb, the gap in r²SCAN usually opens at the 4f levels, and was 4 to 8 times too narrow in our tests on five oxides.", "r²SCAN can choose the wrong magnetic order, or give one to a crystal that really has none."], "caution": "Some of these results are doubtful; see the notes after them.", "structure": {"cell": {"a": 8.22, "c": 19.497}, "sites": [["Li", "3a", 0, 0, 0], ["Li", "9e", 0.5, 0, 0], ["Ce", "3b", 0, 0, 0.5], ["Y", "9d", 0.5, 0, 0.5], ["Se", "6c", 0, 0, 0.2502], ["Se", "18h", 0.1624, 0.8376, 0.082]], "relaxed_in": "r²SCAN", "starting_structure": "a calculated one from the Alexandria database"}, "values": {"electron_mass_mₑ": 0.57, "electron_masses_by_direction_mₑ": {"in the ab plane": 0.53, "along c": 0.64}, "electron_density_of_states_mass_mₑ": 0.97, "effective_density_of_conduction_states_at_300_K_per_cm3": 2.4e+19, "distance_to_the_next_conduction_band_of_its_spin_eV": 0.0, "hole_mass_mₑ": "over 50", "hole_masses_by_direction_mₑ": {"in the ab plane": "over 50", "along c": "over 50"}, "hole_density_of_states_mass_mₑ": 21, "effective_density_of_valence_states_at_300_K_per_cm3": 2.3e+21, "distance_to_the_next_valence_band_of_its_spin_eV": 1.36}, "ground_state": {"method": "r²SCAN", "program": "dft", "energy_above_hull_meV_per_atom": 4, "magnetic_order": "antiferromagnetic", "kind_of_order_is_decided_in_this_method": false}, "notes_on_the_results": {"notes": ["Two bands of one spin meet at the conduction bottom, to within 5 meV.", "Holes: 2000 mₑ in the ab plane and 2100 along c, with a harmonic mean of 2000. Their density-of-states mass, with all bands and valleys, is 20.6 mₑ. At the edge's own wavevector, the next band of its spin lies 1.88 eV lower. Among the states within 0.1 eV of the edge, that vertical distance falls to about 1.36 eV.", "The gap of these bands, 0.68 eV, is well under HSE06's, 2.41, so their edges may be other states than the real ones, or have other shapes.", "The conduction band may be cerium's 4f, which r²SCAN misplaces.", "The remaining notes are on the crystal's structure and ground state.", "The magnetic order is undecided, since the states that were compared may fill their orbitals differently."], "on_the_method": {"known_error": "We have no test on magnets or on bands as narrow as its holes', whose masses depend strongly on the functional, and whose real carriers often hop as small polarons."}}, "run_times": {"this_property": ["r²SCAN single point with band energies, 7 runs (32 atoms, 64 k-points, spin-polarised): from 3.3 min (bands at 24 k-points) to 14 min (bands at 320 k-points) on 16 vCPUs (Intel Xeon), summing to 62 min.", "BoltzTraP2, band interpolation and Boltzmann transport (32 atoms, 14 bands, 374 irreducible k-points): 12 s on 4 vCPUs (AMD EPYC).", "Together these used 17 vCPU-hours."]}}